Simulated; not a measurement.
{"formula": "BaCaPdO3", "space_group": "C2/m", "property": "large polarons", "method": {"name": "r²SCAN, by Fröhlich's model and Feynman's solution of it, from the band masses, the Born charges and the vibrations at Γ", "program": "dft", "known_error": "In our tests on six simple semiconductors and halides, the electrons' coupling lay within 20% of the value that follows from measurements in five (listed by Devreese, arXiv:cond-mat/0004497) and was half of it in CuCl (whose measured phonon we took from memory), and holes, edges of d or f bands and compounds of Pb, Bi or Po weren't tested."}, "notes": ["Masses are in electron masses, at the polar phonons' energy from each band edge, and α is the Fröhlich coupling. The model leaves out short-range forces, which can trap a carrier whatever its α.", "Here k is in the reciprocal vectors of the cell that is given."], "caution": "Some of these results are doubtful; see the notes after them.", "values": {"electron_frohlich_coupling": null, "electron_polaron_binding_meV": null, "electron_polaron_mass_m_e": null, "hole_frohlich_coupling": 4.72, "hole_polaron_binding_meV": 238, "hole_polaron_mass_m_e": null, "mean_longitudinal_polar_phonon_meV": 46}, "structure": {"cell": {"a": 13.2, "b": 3.978, "c": 7.231, "beta": 105.56}, "sites": [["Ba", "4i", 0.1445, 0, 0.0769], ["Ca", "4i", 0.1488, 0, 0.5691], ["Pd", "4i", 0.4978, 0, 0.7292], ["O", "4i", 0, 0, 0.2966], ["O", "4i", 0.3356, 0, 0.6475], ["O", "4i", 0.3425, 0, 0.1942]], "relaxed_in": "r²SCAN", "starting_structure": "a calculated one from the Alexandria database"}, "ground_state": {"method": "r²SCAN", "program": "dft", "energy_above_hull_meV_per_atom": 50, "magnetic_order": "none"}, "notes_on_the_results": {"notes": ["ε∞ is 5.57 and ε₀ is 16.4, and 1/ε∞ − 1/ε₀, as a mean over directions, is 0.120. The longitudinal polar modes that screen most lie between 20 and 85 meV. One mean stands for them only roughly.", "Electrons, at Γ: the conductivity mass is 0.50, and α uses ⟨√m⟩² = 0.97. Summed over the polar modes, α is 2.19, and with a mean phonon of 46 meV the length √(ħ/2mω) is 9.2 Å. The polaron is bound by 103 meV, and its mass is 1.1. With the band's anisotropy, the coupling adds to the polaron's mass, to first order, as α = 3.76 would in a round band. By direction and band, the masses run from about 0.17 to 12 or more, so one mass stands for them only roughly. The band is no ellipsoid, and by a rough estimate its warping could change the polaron's mass by a tenth to a fifth. None of these numbers for the electrons counts as a value, since in r²SCAN another valley at the zone-boundary point k = (1, 0, 0), or a flat stretch of the band, lies within 0.05 eV of their edge, and the model leaves that out.", "Holes, at the zone-boundary point k = (0.5, 0.5, 0): the conductivity mass is 1.6, and α uses ⟨√m⟩² = 4.8. Summed over the polar modes, α is 4.72, and with a mean phonon of 47 meV the length √(ħ/2mω) is 4.1 Å. The polaron is bound by 238 meV, and its mass is 24. With the band's anisotropy, the coupling adds to the polaron's mass, to first order, as α = 9.15 would in a round band. By direction and band, the masses run from about 0.58 to 120 or more, so one mass stands for them only roughly. The polaron's mass counts as no value, since at so strong a coupling it rises steeply with any error in α, and the carrier may trap itself. Many carriers would lie further from the edge than the band was followed, so the conductivity mass and the polaron's mass are rough.", "Each band within 0.12 eV of an edge is calculated out to 0.4 Å⁻¹ from it, and interpolated smoothly between the calculated directions. The conductivity mass is from the carriers' mean squared speed in those bands, by Boltzmann's weights. Their kT is set to two fifths of the phonons' energy, so that a parabolic band's current would be carried at that energy.", "For the coupling and the range of masses, a band is taken as a parabola in each direction, which understates α and the polaron's mass where it flattens further out. Where it doesn't reach the phonons' energy, the parabola is fitted where it comes nearest to that, and is rough. In the coupling, a split-off band counts by its Boltzmann factor at 300 K, or is left out if it's over 0.04 eV away and flat in some direction. A polaron's mass is the conductivity mass times the factor that Feynman's whole solution gives for the ellipsoid that best fits its band.", "With so narrow a calculated gap, ε∞ and a light band's mass can be far off, and the polarons' values with them.", "The remaining notes are on the crystal's structure and ground state.", "In our tests on compounds of Rh, Ir, Pd, Pt or Au with oxygen or a halogen, so narrow a gap in r²SCAN was typically 45 to 65% narrower than HSE06's, which may itself be too wide."]}, "run_times": {"this_property": ["r²SCAN DFPT Γ-point phonons, permittivity and Born charges with their ground state (12 atoms, 128 k-points, further k-points of its own for the field's response): 92 s on 16 vCPUs (AMD EPYC).", "r²SCAN single point with band energies, 2 runs (12 atoms, 128 k-points): 8 s (bands at 189 k-points) and 10 s (bands at 105 k-points) on 16 vCPUs (AMD EPYC).", "r²SCAN single point with band energies, 3 runs (12 atoms, 128 k-points): from 14 s (bands at 6 k-points) to 15 s (bands at 15 k-points) on 4 vCPUs (Intel Xeon), summing to 43 s.", "r²SCAN single point with band energies (12 atoms, 128 k-points, bands at 190 k-points): 56 s on 4 vCPUs (Intel Xeon).", "Together these used 36 vCPU-minutes."]}}